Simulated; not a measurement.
{"series": "dissociative adsorption, as the cover of the other sites changes (reaction: SiH₄(g) → SiH₃* + H*; crystal: Si; face: (001)-2×1; at the two atoms of one dimer (bare Si and bare Ge))", "what_changes": "the cover of the other sites", "about": "These values are gathered from the members' own records, and the series may have further members that aren't given here. A pair of members is compared in the methods that have both. The methods disagree on it if two put it in opposite orders, each by more than any stated margin, and it's otherwise too close to tell if one is within that margin. Signs are counted likewise. A percentage is null where the mean size is within the margin. Agreement between methods doesn't show that they're right.", "quantities": [{"quantity": "the barrier from the lowest earlier minimum on the surface to the saddle, in eV", "methods_and_checks": [{"for": ["H"], "about": "Plane-wave PAW DFT on slabs in the DFT code, with no zero-point terms. A learned potential proposed the structures, r²SCAN+rVV10 converged them, and any other method is a single point on those. This sort of step missed our check against measurements. Against 3 measured activation energies of hydrides' and HCl's sticking on Si(001) and Ge(001), with zero-point terms added and the lowest of our mechanisms for each, r²SCAN+rVV10 was off by 0.33 eV on average (98% of their mean size), and too low in each. On the same structures the error was 0.26 eV (77%) in HSE06-D3(BJ), 0.21 eV (62%) in rev-vdW-DF2, 0.19 eV (57%) in RPBE. An apparent activation energy of sticking is only a rough measure of the saddle's energy from the gas. RPBE has no dispersion term, so can put a state that dispersion binds, as it does a large adsorbed molecule, far too high. The methods' agreement is therefore also counted without it. A value “on a cluster” is a hybrid's on the slab, corrected to the named method on a cluster that is cut from it, and so isn't independent of that hybrid's."}, {"for": ["none"], "about": "Plane-wave PAW DFT on slabs in the DFT code, with no zero-point terms. A learned potential proposed the structures, r²SCAN+rVV10 converged them, and any other method is a single point on those. This sort of step missed our check against measurements. Against 3 measured activation energies of hydrides' and HCl's sticking on Si(001) and Ge(001), with zero-point terms added and the lowest of our mechanisms for each, r²SCAN+rVV10 was off by 0.33 eV on average (98% of their mean size), and too low in each. On the same structures the error was 0.26 eV (77%) in HSE06-D3(BJ), 0.21 eV (62%) in rev-vdW-DF2, 0.19 eV (57%) in RPBE. An apparent activation energy of sticking is only a rough measure of the saddle's energy from the gas. RPBE has no dispersion term, so can put a state that dispersion binds, as it does a large adsorbed molecule, far too high. The methods' agreement is therefore also counted without it."}], "members": [{"member": "H", "r²SCAN+rVV10": 0.28, "CCSD(T) on a cluster": 0.4, "HSE06-D3(BJ)": 0.32, "rev-vdW-DF2": 0.38, "RPBE": 0.37, "ωB97M-V": 0.44}, {"member": "none", "r²SCAN+rVV10": 0.38, "HSE06-D3(BJ)": 0.46, "rev-vdW-DF2": 0.46, "RPBE": 0.3}], "agreement": {"margin": 0.03, "all methods but CCSD(T) on a cluster and RPBE": {"on_each_member's_sign": {"agree": 2, "disagree": 0}, "on_each_pair's_order": {"agree": 1, "disagree": 0}}, "all methods": {"on_each_member's_sign": {"agree": 2, "disagree": 0}, "on_each_pair's_order": {"agree": 0, "disagree": 1}}, "HSE06-D3(BJ) against r²SCAN+rVV10": {"on_each_member's_sign": {"agree": 2, "disagree": 0}, "on_each_pair's_order": {"agree": 1, "disagree": 0}, "mean_difference": 0.06, "mean_absolute_difference_as_percent_of_the_mean_size": 18.2, "mean_absolute_difference_in_changes_between_members_as_percent_of_their_mean_size": 40.0}, "rev-vdW-DF2 against r²SCAN+rVV10": {"on_each_member's_sign": {"agree": 2, "disagree": 0}, "on_each_pair's_order": {"agree": 1, "disagree": 0}, "mean_difference": 0.09, "mean_absolute_difference_as_percent_of_the_mean_size": 27.3, "mean_absolute_difference_in_changes_between_members_as_percent_of_their_mean_size": 20.0}, "RPBE against r²SCAN+rVV10": {"on_each_member's_sign": {"agree": 2, "disagree": 0}, "on_each_pair's_order": {"agree": 0, "disagree": 1}, "mean_difference": 0.005, "mean_absolute_difference_as_percent_of_the_mean_size": 25.8, "mean_absolute_difference_in_changes_between_members_as_percent_of_their_mean_size": 170.0}}}, {"quantity": "the largest rise on the whole way from the reactants to the products, any desorption included, in eV", "methods_and_checks": [{"for": ["H"], "about": "Plane-wave PAW DFT on slabs in the DFT code, with no zero-point terms. A learned potential proposed the structures, r²SCAN+rVV10 converged them, and any other method is a single point on those. This sort of step missed our check against measurements. Against 3 measured activation energies of hydrides' and HCl's sticking on Si(001) and Ge(001), with zero-point terms added and the lowest of our mechanisms for each, r²SCAN+rVV10 was off by 0.33 eV on average (98% of their mean size), and too low in each. On the same structures the error was 0.26 eV (77%) in HSE06-D3(BJ), 0.21 eV (62%) in rev-vdW-DF2, 0.19 eV (57%) in RPBE. An apparent activation energy of sticking is only a rough measure of the saddle's energy from the gas. RPBE has no dispersion term, so can put a state that dispersion binds, as it does a large adsorbed molecule, far too high. The methods' agreement is therefore also counted without it. A value “on a cluster” is a hybrid's on the slab, corrected to the named method on a cluster that is cut from it, and so isn't independent of that hybrid's."}, {"for": ["none"], "about": "Plane-wave PAW DFT on slabs in the DFT code, with no zero-point terms. A learned potential proposed the structures, r²SCAN+rVV10 converged them, and any other method is a single point on those. This sort of step missed our check against measurements. Against 3 measured activation energies of hydrides' and HCl's sticking on Si(001) and Ge(001), with zero-point terms added and the lowest of our mechanisms for each, r²SCAN+rVV10 was off by 0.33 eV on average (98% of their mean size), and too low in each. On the same structures the error was 0.26 eV (77%) in HSE06-D3(BJ), 0.21 eV (62%) in rev-vdW-DF2, 0.19 eV (57%) in RPBE. An apparent activation energy of sticking is only a rough measure of the saddle's energy from the gas. RPBE has no dispersion term, so can put a state that dispersion binds, as it does a large adsorbed molecule, far too high. The methods' agreement is therefore also counted without it."}], "members": [{"member": "H", "r²SCAN+rVV10": 0.28, "CCSD(T) on a cluster": 0.4, "HSE06-D3(BJ)": 0.32, "rev-vdW-DF2": 0.38, "RPBE": 0.42, "ωB97M-V": 0.44}, {"member": "none", "r²SCAN+rVV10": 0.38, "HSE06-D3(BJ)": 0.46, "rev-vdW-DF2": 0.46, "RPBE": 0.43}], "agreement": {"margin": 0.03, "all methods but CCSD(T) on a cluster and RPBE": {"on_each_member's_sign": {"agree": 2, "disagree": 0}, "on_each_pair's_order": {"agree": 1, "disagree": 0}}, "all methods": {"on_each_member's_sign": {"agree": 2, "disagree": 0}, "on_each_pair's_order": {"agree": 0, "disagree": 0, "too_close_to_tell": 1}}, "HSE06-D3(BJ) against r²SCAN+rVV10": {"on_each_member's_sign": {"agree": 2, "disagree": 0}, "on_each_pair's_order": {"agree": 1, "disagree": 0}, "mean_difference": 0.06, "mean_absolute_difference_as_percent_of_the_mean_size": 18.2, "mean_absolute_difference_in_changes_between_members_as_percent_of_their_mean_size": 40.0}, "rev-vdW-DF2 against r²SCAN+rVV10": {"on_each_member's_sign": {"agree": 2, "disagree": 0}, "on_each_pair's_order": {"agree": 1, "disagree": 0}, "mean_difference": 0.09, "mean_absolute_difference_as_percent_of_the_mean_size": 27.3, "mean_absolute_difference_in_changes_between_members_as_percent_of_their_mean_size": 20.0}, "RPBE against r²SCAN+rVV10": {"on_each_member's_sign": {"agree": 2, "disagree": 0}, "on_each_pair's_order": {"agree": 0, "disagree": 0, "too_close_to_tell": 1}, "mean_difference": 0.095, "mean_absolute_difference_as_percent_of_the_mean_size": 28.8, "mean_absolute_difference_in_changes_between_members_as_percent_of_their_mean_size": 90.0}}}, {"quantity": "the saddle's energy from the gas, in eV", "methods_and_checks": [{"for": ["H"], "about": "Plane-wave PAW DFT on slabs in the DFT code, with no zero-point terms. A learned potential proposed the structures, r²SCAN+rVV10 converged them, and any other method is a single point on those. This sort of step missed our check against measurements. Against 3 measured activation energies of hydrides' and HCl's sticking on Si(001) and Ge(001), with zero-point terms added and the lowest of our mechanisms for each, r²SCAN+rVV10 was off by 0.33 eV on average (98% of their mean size), and too low in each. On the same structures the error was 0.26 eV (77%) in HSE06-D3(BJ), 0.21 eV (62%) in rev-vdW-DF2, 0.19 eV (57%) in RPBE. An apparent activation energy of sticking is only a rough measure of the saddle's energy from the gas. RPBE has no dispersion term, so can put a state that dispersion binds, as it does a large adsorbed molecule, far too high. The methods' agreement is therefore also counted without it. A value “on a cluster” is a hybrid's on the slab, corrected to the named method on a cluster that is cut from it, and so isn't independent of that hybrid's."}, {"for": ["none"], "about": "Plane-wave PAW DFT on slabs in the DFT code, with no zero-point terms. A learned potential proposed the structures, r²SCAN+rVV10 converged them, and any other method is a single point on those. This sort of step missed our check against measurements. Against 3 measured activation energies of hydrides' and HCl's sticking on Si(001) and Ge(001), with zero-point terms added and the lowest of our mechanisms for each, r²SCAN+rVV10 was off by 0.33 eV on average (98% of their mean size), and too low in each. On the same structures the error was 0.26 eV (77%) in HSE06-D3(BJ), 0.21 eV (62%) in rev-vdW-DF2, 0.19 eV (57%) in RPBE. An apparent activation energy of sticking is only a rough measure of the saddle's energy from the gas. RPBE has no dispersion term, so can put a state that dispersion binds, as it does a large adsorbed molecule, far too high. The methods' agreement is therefore also counted without it."}], "members": [{"member": "H", "r²SCAN+rVV10": -0.08, "CCSD(T) on a cluster": 0.07, "HSE06-D3(BJ)": -0.13, "rev-vdW-DF2": 0.06, "RPBE": 0.42, "ωB97M-V": 0.02}, {"member": "none", "r²SCAN+rVV10": -0.11, "HSE06-D3(BJ)": -0.14, "rev-vdW-DF2": 0.03, "RPBE": 0.43}], "agreement": {"margin": 0.03, "all methods but CCSD(T) on a cluster and RPBE": {"on_each_member's_sign": {"agree": 0, "disagree": 1, "too_close_to_tell": 1}, "on_each_pair's_order": {"agree": 0, "disagree": 0, "too_close_to_tell": 1}}, "all methods": {"on_each_member's_sign": {"agree": 0, "disagree": 2}, "on_each_pair's_order": {"agree": 0, "disagree": 0, "too_close_to_tell": 1}}, "HSE06-D3(BJ) against r²SCAN+rVV10": {"on_each_member's_sign": {"agree": 2, "disagree": 0}, "on_each_pair's_order": {"agree": 0, "disagree": 0, "too_close_to_tell": 1}, "mean_difference": -0.04, "mean_absolute_difference_as_percent_of_the_mean_size": 42.1, "mean_absolute_difference_in_changes_between_members_as_percent_of_their_mean_size": null}, "rev-vdW-DF2 against r²SCAN+rVV10": {"on_each_member's_sign": {"agree": 0, "disagree": 1, "too_close_to_tell": 1}, "on_each_pair's_order": {"agree": 0, "disagree": 0, "too_close_to_tell": 1}, "mean_difference": 0.14, "mean_absolute_difference_as_percent_of_the_mean_size": 147.4, "mean_absolute_difference_in_changes_between_members_as_percent_of_their_mean_size": null}, "RPBE against r²SCAN+rVV10": {"on_each_member's_sign": {"agree": 0, "disagree": 2}, "on_each_pair's_order": {"agree": 0, "disagree": 0, "too_close_to_tell": 1}, "mean_difference": 0.52, "mean_absolute_difference_as_percent_of_the_mean_size": 547.4, "mean_absolute_difference_in_changes_between_members_as_percent_of_their_mean_size": null}}}, {"quantity": "the adsorption energy, in eV", "methods_and_checks": [{"for": ["H"], "about": "Plane-wave PAW DFT on slabs in the DFT code, with no zero-point terms. A learned potential proposed the structures, r²SCAN+rVV10 converged them, and any other method is a single point on those. This sort of step missed our check against measurements. Against 3 measured activation energies of hydrides' and HCl's sticking on Si(001) and Ge(001), with zero-point terms added and the lowest of our mechanisms for each, r²SCAN+rVV10 was off by 0.33 eV on average (98% of their mean size), and too low in each. On the same structures the error was 0.26 eV (77%) in HSE06-D3(BJ), 0.21 eV (62%) in rev-vdW-DF2, 0.19 eV (57%) in RPBE. An apparent activation energy of sticking is only a rough measure of the saddle's energy from the gas. RPBE has no dispersion term, so can put a state that dispersion binds, as it does a large adsorbed molecule, far too high. The methods' agreement is therefore also counted without it. A value “on a cluster” is a hybrid's on the slab, corrected to the named method on a cluster that is cut from it, and so isn't independent of that hybrid's."}, {"for": ["none"], "about": "Plane-wave PAW DFT on slabs in the DFT code, with no zero-point terms. A learned potential proposed the structures, r²SCAN+rVV10 converged them, and any other method is a single point on those. This sort of step missed our check against measurements. Against 3 measured activation energies of hydrides' and HCl's sticking on Si(001) and Ge(001), with zero-point terms added and the lowest of our mechanisms for each, r²SCAN+rVV10 was off by 0.33 eV on average (98% of their mean size), and too low in each. On the same structures the error was 0.26 eV (77%) in HSE06-D3(BJ), 0.21 eV (62%) in rev-vdW-DF2, 0.19 eV (57%) in RPBE. An apparent activation energy of sticking is only a rough measure of the saddle's energy from the gas. RPBE has no dispersion term, so can put a state that dispersion binds, as it does a large adsorbed molecule, far too high. The methods' agreement is therefore also counted without it."}], "members": [{"member": "H", "r²SCAN+rVV10": -0.36, "CCSD(T) on a cluster": -0.34, "HSE06-D3(BJ)": -0.45, "rev-vdW-DF2": -0.32, "RPBE": 0.05, "ωB97M-V": -0.43}, {"member": "none", "r²SCAN+rVV10": -0.49, "HSE06-D3(BJ)": -0.61, "rev-vdW-DF2": -0.43, "RPBE": 0.13}], "agreement": {"margin": 0.03, "all methods but CCSD(T) on a cluster and RPBE": {"on_each_member's_sign": {"agree": 2, "disagree": 0}, "on_each_pair's_order": {"agree": 1, "disagree": 0}}, "all methods": {"on_each_member's_sign": {"agree": 0, "disagree": 2}, "on_each_pair's_order": {"agree": 0, "disagree": 1}}, "HSE06-D3(BJ) against r²SCAN+rVV10": {"on_each_member's_sign": {"agree": 2, "disagree": 0}, "on_each_pair's_order": {"agree": 1, "disagree": 0}, "mean_difference": -0.105, "mean_absolute_difference_as_percent_of_the_mean_size": 24.7, "mean_absolute_difference_in_changes_between_members_as_percent_of_their_mean_size": 23.1}, "rev-vdW-DF2 against r²SCAN+rVV10": {"on_each_member's_sign": {"agree": 2, "disagree": 0}, "on_each_pair's_order": {"agree": 1, "disagree": 0}, "mean_difference": 0.05, "mean_absolute_difference_as_percent_of_the_mean_size": 11.8, "mean_absolute_difference_in_changes_between_members_as_percent_of_their_mean_size": 15.4}, "RPBE against r²SCAN+rVV10": {"on_each_member's_sign": {"agree": 0, "disagree": 2}, "on_each_pair's_order": {"agree": 0, "disagree": 1}, "mean_difference": 0.515, "mean_absolute_difference_as_percent_of_the_mean_size": 121.2, "mean_absolute_difference_in_changes_between_members_as_percent_of_their_mean_size": 161.5}}}, {"quantity": "the reaction energy, in eV", "methods_and_checks": [{"for": ["H"], "about": "Plane-wave PAW DFT on slabs in the DFT code, with no zero-point terms. A learned potential proposed the structures, r²SCAN+rVV10 converged them, and any other method is a single point on those. This sort of step missed our check against measurements. Against 3 measured activation energies of hydrides' and HCl's sticking on Si(001) and Ge(001), with zero-point terms added and the lowest of our mechanisms for each, r²SCAN+rVV10 was off by 0.33 eV on average (98% of their mean size), and too low in each. On the same structures the error was 0.26 eV (77%) in HSE06-D3(BJ), 0.21 eV (62%) in rev-vdW-DF2, 0.19 eV (57%) in RPBE. An apparent activation energy of sticking is only a rough measure of the saddle's energy from the gas. RPBE has no dispersion term, so can put a state that dispersion binds, as it does a large adsorbed molecule, far too high. The methods' agreement is therefore also counted without it. A value “on a cluster” is a hybrid's on the slab, corrected to the named method on a cluster that is cut from it, and so isn't independent of that hybrid's."}, {"for": ["none"], "about": "Plane-wave PAW DFT on slabs in the DFT code, with no zero-point terms. A learned potential proposed the structures, r²SCAN+rVV10 converged them, and any other method is a single point on those. This sort of step missed our check against measurements. Against 3 measured activation energies of hydrides' and HCl's sticking on Si(001) and Ge(001), with zero-point terms added and the lowest of our mechanisms for each, r²SCAN+rVV10 was off by 0.33 eV on average (98% of their mean size), and too low in each. On the same structures the error was 0.26 eV (77%) in HSE06-D3(BJ), 0.21 eV (62%) in rev-vdW-DF2, 0.19 eV (57%) in RPBE. An apparent activation energy of sticking is only a rough measure of the saddle's energy from the gas. RPBE has no dispersion term, so can put a state that dispersion binds, as it does a large adsorbed molecule, far too high. The methods' agreement is therefore also counted without it."}], "members": [{"member": "H", "r²SCAN+rVV10": -2.13, "CCSD(T) on a cluster": -2.2, "HSE06-D3(BJ)": -2.22, "rev-vdW-DF2": -1.85, "RPBE": -1.48, "ωB97M-V": -2.23}, {"member": "none", "r²SCAN+rVV10": -1.96, "HSE06-D3(BJ)": -2.01, "rev-vdW-DF2": -1.67, "RPBE": -1.31}], "agreement": {"margin": 0.03, "all methods but CCSD(T) on a cluster and RPBE": {"on_each_member's_sign": {"agree": 2, "disagree": 0}, "on_each_pair's_order": {"agree": 1, "disagree": 0}}, "all methods": {"on_each_member's_sign": {"agree": 2, "disagree": 0}, "on_each_pair's_order": {"agree": 1, "disagree": 0}}, "HSE06-D3(BJ) against r²SCAN+rVV10": {"on_each_member's_sign": {"agree": 2, "disagree": 0}, "on_each_pair's_order": {"agree": 1, "disagree": 0}, "mean_difference": -0.07, "mean_absolute_difference_as_percent_of_the_mean_size": 3.4, "mean_absolute_difference_in_changes_between_members_as_percent_of_their_mean_size": 23.5}, "rev-vdW-DF2 against r²SCAN+rVV10": {"on_each_member's_sign": {"agree": 2, "disagree": 0}, "on_each_pair's_order": {"agree": 1, "disagree": 0}, "mean_difference": 0.285, "mean_absolute_difference_as_percent_of_the_mean_size": 13.9, "mean_absolute_difference_in_changes_between_members_as_percent_of_their_mean_size": 5.9}, "RPBE against r²SCAN+rVV10": {"on_each_member's_sign": {"agree": 2, "disagree": 0}, "on_each_pair's_order": {"agree": 1, "disagree": 0}, "mean_difference": 0.65, "mean_absolute_difference_as_percent_of_the_mean_size": 31.8, "mean_absolute_difference_in_changes_between_members_as_percent_of_their_mean_size": 0.0}}}]}